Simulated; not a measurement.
{"material": "amorphous Ge₄₃Se₃₈Te₁₉", "family": "selector and phase-change alloys", "design": {"base": "Ge", "second": "Se", "second_percent": 38, "third": "Te", "third_percent": 19, "fourth": null, "fourth_percent": 0}, "nominal_atomic_percent": {"Ge": 43.0, "Se": 38.0, "Te": 19.0}, "method": "One cell of this glass, which learned potentials quenched from the melt and DFT then relaxed. One cell's values scatter about the glass's. The melts were cooled under a load, which was chosen to bring six trial glasses near their measured densities. So fast a quench leaves more disorder than a real glass has, and the composition may really crystallise or unmix. VASP then calculated the cells in r²SCAN+rVV10 at one k-point, without spin. A cell counts as relaxed if no force is over 0.15 eV/Å. A learned potential proposes how the ions follow a strain or a field, and directions in which it slides are pinned. That can leave one cell's modulus a fifth too high. The moduli are Voigt's averages, an upper bound. Neighbours are counted within 0.4 Å of the sum of their covalent radii but not across four-membered rings, and their means are over the atoms. The mean bond length averages each kind of bond's median. The formation energy is from the elements' crystals and molecules, whose runs had their own cutoff and k-meshes, with no correction. The electrons' responses are plain r²SCAN's. The spectrum is of independent electrons on a finer mesh, with the empty bands raised by HSE06's shift. Tauc's line is fitted where α is 100,000 to 400,000 per cm. The index is at 1550 nm, from that spectrum alone. The index leaves out the defects' absorption, below the Tauc gap or under 0.25 eV in r²SCAN. A nearly gapless cell's index can be a fifth from the others'.", "check_against_measurements": {"summary": "Against measurements on chalcogenide films and glasses, this method's mean error, and its root-mean-square error in a change, were: density 3% low and 4% (32 cases, and 1 with no value); Young's modulus 14% low and 20% (32 cases); index 7% high and 11% (18 cases); dielectric constant κ 4% high and 24% (8 cases, and 2 with no value); Tauc gap 22% low and 29% (27 cases). Over amorphous materials of all sorts, they were 1% high and 2% for 50 bond lengths, and 1% high and 13% for 53 coordination numbers. Between like materials the Tauc gap did no better than predicting no change. There were too few cases to judge dielectric constant κ. No formation energy or thermal conductivity was compared.", "properties": {"density": {"bar": "met", "least_change_taken_as_resolved": "10%"}, "Young's modulus": {"bar": "missed, with an error in a change of 20%, against a bar of 13% and 44% for predicting no change", "least_change_taken_as_resolved": "22%"}, "refractive index": {"bar": "missed, with an error in a change of 11%, against a bar of 3.5% and 22% for predicting no change", "least_change_taken_as_resolved": "13%"}, "mean bond length": {"bar": "missed, with an error in a change of 2.7% among films, against a bar of 2% and 22% for predicting no change", "least_change_taken_as_resolved": "4%"}, "mean coordination number": {"bar": "missed, with an error in a change of 13% (15% among films), against a bar of 10% and 69% for predicting no change", "least_change_taken_as_resolved": "17%"}}, "failed": {"Tauc gap, between like materials": "an error in a change of 29%, against a bar of 9% and 24% for predicting no change"}}, "atoms_in_the_cell": {"Ge": 43, "Se": 38, "Te": 19}, "density_g_per_cm3": 4.907, "youngs_modulus_gpa": 23.267, "mean_coordination": 2.82, "mean_bond_length_angstrom": 2.518, "formation_energy_ev_per_atom": -0.087, "static_dielectric_constant": 16.169, "refractive_index": 3.414, "tauc_gap_ev": 0.901, "bulk_modulus_gpa": 18.463, "shear_modulus_gpa": 9.018, "electronic_dielectric_constant": 10.151, "hse06_gap_between_levels_at_gamma_ev": 0.986, "failures": [], "structure_from_the_learned_potential": {"cubic_cell_side_angstrom": 14.185, "positions_angstrom": {"Ge": [[13.68, 14.142, 7.339], [3.342, 11.257, 10.71], [9.164, 11.93, 7.802], [0.077, 13.024, 10.56], [12.024, 10.619, 1.884], [4.432, 6.497, 5.098], [5.09, 7.903, 10.743], [6.173, 2.592, 4.474], [6.468, 12.761, 9.322], [5.588, 12.976, 5.503], [13.427, 7.388, 4.225], [6.216, 9.329, 3.921], [3.924, 13.009, 0.976], [8.913, 6.971, 11.02], [6.096, 1.315, 11.689], [5.727, 3.721, 6.662], [0.481, 13.567, 0.228], [13.788, 2.555, 5.192], [12.139, 1.748, 14.087], [2.709, 0.691, 5.967], [0.781, 6.972, 13.908], [10.614, 8.738, 10.513], [10.729, 5.124, 4.792], [1.887, 7.761, 11.759], [3.045, 2.114, 13.429], [12.978, 11.486, 7.881], [11.566, 5.823, 12.106], [9.364, 3.027, 7.479], [7.985, 9.715, 12.924], [3.132, 12.734, 8.573], [2.312, 10.073, 0.545], [9.857, 8.662, 3.585], [13.46, 5.271, 8.812], [5.255, 5.781, 2.891], [12.615, 5.291, 1.625], [8.828, 12.404, 2.682], [9.908, 1.327, 5.714], [8.185, 4.905, 9.643], [2.537, 5.228, 6.073], [5.098, 4.483, 11.965], [11.061, 13.737, 0.314], [13.564, 4.242, 12.168], [5.835, 4.176, 0.289]], "Se": [[7.09, 2.489, 8.19], [11.599, 13.056, 2.553], [13.035, 1.901, 11.904], [5.661, 12.015, 11.374], [0.561, 4.537, 0.133], [8.8, 4.845, 6.07], [5.453, 1.656, 14.169], [1.53, 0.351, 8.832], [4.21, 8.839, 5.163], [10.212, 10.506, 12.017], [0.365, 10.767, 9.572], [12.116, 13.425, 9.348], [1.087, 9.979, 12.73], [1.025, 4.532, 10.484], [4.502, 10.782, 0.078], [10.024, 6.352, 2.842], [3.863, 9.28, 9.276], [6.062, 11.622, 3.325], [9.452, 10.053, 1.664], [14.083, 1.431, 1.301], [7.308, 8.834, 10.513], [4.151, 7.626, 12.878], [12.169, 6.366, 6.1], [5.073, 5.687, 9.876], [6.032, 6.101, 6.762], [3.721, 4.679, 1.514], [10.453, 3.697, 9.423], [2.473, 13.792, 13.063], [13.178, 2.466, 7.443], [8.203, 8.887, 5.265], [3.441, 3.421, 7.333], [7.082, 4.213, 3.003], [3.933, 2.466, 11.036], [7.873, 0.89, 4.527], [11.889, 9.641, 4.338], [8.737, 13.484, 9.544], [0.587, 0.497, 4.589], [4.985, 0.151, 8.343]], "Te": [[12.986, 7.592, 10.458], [0.972, 4.529, 4.143], [12.75, 12.207, 13.181], [2.936, 12.078, 5.97], [0.716, 8.718, 6.094], [12.356, 7.447, 14.171], [7.739, 3.549, 11.899], [10.67, 9.752, 8.065], [8.557, 13.351, 0.068], [1.838, 7.937, 1.942], [6.198, 7.911, 1.761], [6.751, 10.97, 7.396], [1.498, 6.787, 7.9], [8.532, 7.082, 13.563], [10.588, 12.972, 5.847], [1.423, 12.015, 2.154], [10.679, 3.839, 0.334], [4.249, 1.098, 3.663], [11.459, 2.644, 3.85]]}}, "structure_relaxed_by_dft": {"cubic_cell_side_angstrom": 14.249, "positions_angstrom": {"Ge": [[13.79, 14.207, 7.412], [3.371, 11.212, 10.696], [9.233, 11.993, 7.812], [0.161, 13.035, 10.632], [12.03, 10.692, 1.811], [4.488, 6.519, 5.169], [5.091, 7.923, 10.753], [6.275, 2.642, 4.518], [6.477, 12.768, 9.399], [5.698, 13.027, 5.591], [13.479, 7.452, 4.253], [6.282, 9.342, 3.958], [3.778, 13.146, 1.079], [9.055, 6.893, 11.119], [6.13, 1.301, 11.683], [5.819, 3.734, 6.718], [0.369, 13.635, 0.187], [13.916, 2.565, 5.199], [12.081, 1.74, 14.11], [2.727, 0.72, 5.911], [0.871, 6.949, 13.964], [10.642, 8.77, 10.564], [10.794, 5.162, 4.773], [1.939, 7.896, 11.85], [3.072, 2.156, 13.418], [13.08, 11.52, 7.838], [11.635, 5.875, 12.188], [9.428, 3.086, 7.491], [7.884, 9.648, 12.932], [3.164, 12.772, 8.617], [2.231, 10.156, 0.563], [9.92, 8.686, 3.6], [13.482, 5.382, 8.876], [5.246, 5.783, 2.932], [12.725, 5.231, 1.613], [8.92, 12.357, 2.816], [10.004, 1.378, 5.766], [8.211, 4.971, 9.65], [2.582, 5.282, 6.172], [5.011, 4.466, 11.983], [11.005, 13.789, 0.318], [13.609, 4.269, 12.21], [5.77, 4.271, 0.23]], "Se": [[7.201, 2.409, 8.178], [11.618, 13.119, 2.552], [13.049, 1.937, 11.946], [5.654, 12.051, 11.454], [0.571, 4.522, 0.113], [8.83, 4.839, 5.992], [5.478, 1.711, 14.166], [1.571, 0.325, 8.958], [4.288, 8.88, 5.207], [10.146, 10.478, 12.113], [0.466, 10.838, 9.506], [12.276, 13.472, 9.352], [0.987, 10.016, 12.831], [0.982, 4.534, 10.513], [4.42, 10.928, 0.205], [10.125, 6.392, 2.805], [4.043, 9.337, 9.158], [6.12, 11.636, 3.407], [9.438, 10.018, 1.67], [13.986, 1.421, 1.295], [7.349, 8.733, 10.545], [4.217, 7.834, 12.948], [12.177, 6.434, 6.122], [4.821, 5.704, 9.932], [6.121, 6.118, 6.825], [3.692, 4.661, 1.583], [10.477, 3.79, 9.45], [2.416, 13.87, 13.153], [13.318, 2.477, 7.459], [8.268, 8.869, 5.307], [3.511, 3.417, 7.359], [7.101, 4.233, 2.957], [3.936, 2.425, 11.014], [8.011, 0.954, 4.52], [11.944, 9.732, 4.301], [8.736, 13.517, 9.581], [0.643, 0.547, 4.467], [5.02, 0.124, 8.414]], "Te": [[13.075, 7.705, 10.54], [0.983, 4.623, 4.226], [12.685, 12.303, 13.172], [3.032, 12.177, 5.981], [0.674, 8.783, 6.176], [12.497, 7.447, 14.249], [7.684, 3.607, 11.905], [10.766, 9.801, 8.106], [8.496, 13.31, 0.241], [1.854, 7.991, 1.959], [6.258, 7.913, 1.804], [6.808, 10.962, 7.479], [1.489, 6.88, 7.984], [8.572, 7.077, 13.67], [10.793, 13.117, 5.954], [1.294, 12.09, 2.155], [10.7, 3.875, 0.324], [4.409, 1.06, 3.694], [11.55, 2.676, 3.888]]}}, "run_times": ["melt and quench on a learned NEP in LAMMPS, and an anneal on PET-MAD-S 1.6, 6 runs (100 atoms): 1,042 to 1,518 s each on 4 vCPUs (AMD EPYC).", "r²SCAN+rVV10 relaxation in VASP, 6 runs (100 atoms): 640 to 1,735 s each on 16 vCPUs (AMD EPYC, Intel Xeon).", "r²SCAN response to a field in VASP, 4 runs (100 atoms): 2,322 to 2,820 s each on 16 vCPUs (AMD EPYC).", "r²SCAN+rVV10 force constants in VASP, 4 runs (100 atoms): 576 to 694 s each on 16 vCPUs (AMD EPYC, Intel Xeon).", "r²SCAN+rVV10 elastic constants in VASP, 6 runs (100 atoms): 667 to 1,395 s each on 16 vCPUs (AMD EPYC, Intel Xeon).", "HSE06 levels in VASP, 4 runs (100 atoms): 206 to 282 s each on 16 vCPUs (AMD EPYC).", "r²SCAN optical spectrum in VASP, 4 runs (100 atoms): 440 to 960 s each on 16 vCPUs (AMD EPYC)."]}